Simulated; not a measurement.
{"formula": "Al3O3(PO4)", "space_group": "R3m", "property": "spin–orbit splittings at the band edges", "method": {"name": "r²SCAN with spin–orbit coupling", "program": "dft", "known_error": "In our tests on 11 semiconductors with no atom heavier than tellurium, r²SCAN's split-off energies were typically 5% under the measured ones (in Carrier and Wei, arXiv:cond-mat/0403409), while its gaps are usually too narrow, and its spin splittings have had only one test against measurement (Sakano et al., arXiv:1205.3005)."}, "notes": ["The bands, and so the gap, were made self-consistent with spin–orbit coupling, with no atom moved.", "Coordinates of k are in the reciprocal axes of the conventional cell.", "The remaining notes are on the crystal's structure and ground state.", "The gap in r²SCAN is typically 20 to 30% too narrow, by our tests."], "structure": {"cell": {"a": 7.701, "c": 6.509}, "sites": [["Al", "9b", 0.1272, 0.8728, 0], ["P", "3a", 0, 0, 0.5832], ["O", "3a", 0, 0, 0.8266], ["O", "9b", 0.2063, 0.7937, 0.7723], ["O", "9b", 0.2245, 0.7755, 0.188]], "relaxed_in": "r²SCAN", "starting_structure": "a calculated one, made by putting other elements into a structure from the Materials Project or the Crystallography Open Database and relaxing it with the learned potential PET-OMat"}, "values": {"r²SCAN_gap_without_the_coupling_eV": 6.28, "r²SCAN_gap_with_the_coupling_eV": 6.28, "valence_top_at": "zone-boundary point k = (0.5, 0, 0.5)", "conduction_bottom_at": "Γ", "valence_spin_splitting_meV": 0, "valence_spin_splitting_coefficient_α_eV_Å": "under 0.05", "conduction_spin_splitting_meV": 0, "conduction_spin_splitting_coefficient_α_eV_Å": "under 0.05"}, "ground_state": {"method": "r²SCAN", "program": "dft", "energy_above_hull_meV_per_atom": 18, "magnetic_order": "none"}, "notes_on_the_results": {"notes": ["Without the coupling, neither edge is a threefold level that lies clear of the other bands, so no split-off energy is given.", "Spins at the valence edge: the band's two branches lie within 1 meV of each other. Near the zone-boundary point k = (0.5, 0, 0.5) they have no splitting that is linear in k, or one with a coefficient under 0.05 eV Å. The fit gives about 0.007, which is too small to be resolved here.", "Spins at the conduction edge: the band's two branches lie within 1 meV of each other. Near Γ they have no splitting that is linear in k, or one with a coefficient under 0.05 eV Å."]}, "run_times": {"this_property": ["r²SCAN+SOC single point with band energies (11 atoms, 100 k-points, with a search for the band edges over many further k-points): 19 s on 16 vCPUs (AMD EPYC)."]}}